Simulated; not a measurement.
{"formula": "HfTa5Ru6", "space_group": "Cmmm", "property": "electric field gradients and quadrupole couplings", "method": {"name": "r²SCAN", "program": "dft", "known_error": "In our tests on 74 crystals, 83 quadrupole couplings of various elements lay typically 10% from the measured ones, and within 25% four times in five, though small ones can be far off."}, "notes": ["The gradients are for atoms at rest. Vzz is the tensor's principal value of largest size. A coupling is the size of eQVzz/h, for the isotope's tabulated quadrupole moment Q (Stone, IAEA, INDC(NDS)-0833, 2021). A site's number counts its element's sites in the structure's order.", "Spin–orbit coupling is left out, which can move the gradients at and beside Hf and Ta. In our tests it moved some heavy elements' by next to nothing, and Bi's in Bi₂Se₃ by over half."], "caution": "Some of these results are doubtful; see the notes after them.", "values": {"sites": {"Hf": {"Vzz_1e21_V_per_m2": 2.98, "asymmetry": 0.93, "Vzz_axis": "along b", "isotope": "177Hf", "quadrupole_coupling_size_MHz": 243, "highest_NQR_line_MHz": 47.2}, "Ta1": {"Vzz_1e21_V_per_m2": -4.47, "asymmetry": 0.15, "isotope": "181Ta", "quadrupole_coupling_size_MHz": 342, "highest_NQR_line_MHz": 73.2}, "Ta2": {"Vzz_1e21_V_per_m2": 2.41, "asymmetry": 0.08, "isotope": "181Ta", "quadrupole_coupling_size_MHz": 185, "highest_NQR_line_MHz": 39.6}, "Ta3": {"Vzz_1e21_V_per_m2": -2.94, "asymmetry": 0.28, "isotope": "181Ta", "quadrupole_coupling_size_MHz": 226, "highest_NQR_line_MHz": 48.0}, "Ru1": {"Vzz_1e21_V_per_m2": 3.56, "asymmetry": 0.36, "isotope": "101Ru", "quadrupole_coupling_size_MHz": 39.6, "highest_NQR_line_MHz": 11.6}, "Ru2": {"Vzz_1e21_V_per_m2": 1.42, "asymmetry": 0.77, "isotope": "101Ru", "quadrupole_coupling_size_MHz": 15.8, "highest_NQR_line_MHz": 4.35}}}, "structure": {"cell": {"a": 4.363, "b": 13.075, "c": 6.713}, "sites": [["Hf", "2a", 0, 0, 0], ["Ta", "2d", 0, 0, 0.5], ["Ta", "4i", 0, 0.3262, 0], ["Ta", "4j", 0, 0.3347, 0.5], ["Ru", "4l", 0, 0.5, 0.2552], ["Ru", "8n", 0, 0.168, 0.2681]], "relaxed_in": "r²SCAN", "starting_structure": "a calculated one from the Alexandria database"}, "ground_state": {"method": "r²SCAN", "program": "dft", "energy_above_hull_meV_per_atom": 75, "magnetic_order": "none"}, "notes_on_the_results": {"notes": ["At Hf, a coarser mesh of k-points changes the gradient by 8%.", "At Ta1, Ta2, Ta3, Ru1 and Ru2, a coarser mesh of k-points may change the gradient by up to a quarter, or by 0.04 × 10²¹ V/m² where it is small.", "Where the asymmetry is near 1, Vzz's sign and axis say little."]}, "run_times": {"this_property": ["r²SCAN single point with electric field gradients, 2 runs (12 atoms): 9 s (480 k-points) and 51 s (960 k-points) on 16 vCPUs."]}}